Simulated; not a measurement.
{"formula": "Cs2MoSe4", "space_group": "Pnma", "property": "electric field gradients and quadrupole couplings", "method": {"name": "r²SCAN+rVV10", "program": "dft", "known_error": "In our tests on 74 crystals, 83 quadrupole couplings of various elements lay typically 10% from the measured ones, and within 25% four times in five, though small ones can be far off."}, "notes": ["The gradients are for atoms at rest. Vzz is the tensor's principal value of largest size. A coupling is the size of eQVzz/h, for the isotope's tabulated quadrupole moment Q (Stone, IAEA, INDC(NDS)-0833, 2021). A site's number counts its element's sites in the structure's order.", "The remaining notes are on the crystal's structure and ground state.", "The gap in r²SCAN+rVV10 is typically 20 to 30% too narrow, by our tests."], "caution": "Some of these results are doubtful; see the notes after them.", "values": {"sites": {"Cs1": {"Vzz_1e21_V_per_m2": -3.67, "asymmetry": 0.26, "Vzz_axis": "towards a neighbouring Se", "isotope": "133Cs", "quadrupole_coupling_size_MHz": 0.304, "highest_NQR_line_MHz": 0.065}, "Cs2": {"Vzz_1e21_V_per_m2": 1.44, "asymmetry": 0.74, "Vzz_axis": "at 82° to its shortest bond (to Se)", "isotope": "133Cs", "quadrupole_coupling_size_MHz": 0.12, "highest_NQR_line_MHz": 0.024}, "Mo": {"Vzz_1e21_V_per_m2": 0.8, "asymmetry": 1.0, "isotope": "95Mo", "quadrupole_coupling_size_MHz": 0.427, "highest_NQR_line_MHz": 0.113}, "Se1": {"Vzz_1e21_V_per_m2": 3.53, "asymmetry": 0.51}, "Se2": {"Vzz_1e21_V_per_m2": 4.09, "asymmetry": 0.14}, "Se3": {"Vzz_1e21_V_per_m2": 2.37, "asymmetry": 0.44}}}, "structure": {"cell": {"a": 10.344, "b": 7.436, "c": 13.044}, "sites": [["Cs", "4c", 0.0413, 0.25, 0.1616], ["Cs", "4c", 0.3404, 0.25, 0.8961], ["Mo", "4c", 0.2489, 0.25, 0.5797], ["Se", "4c", 0.2087, 0.25, 0.4054], ["Se", "4c", 0.4698, 0.25, 0.6124], ["Se", "8d", 0.1552, -0.0014, 0.652]], "relaxed_in": "r²SCAN+rVV10", "starting_structure": "a calculated one from the Materials Project"}, "ground_state": {"method": "r²SCAN+rVV10", "program": "dft", "energy_above_hull_meV_per_atom": 0, "magnetic_order": "none"}, "notes_on_the_results": {"notes": ["Where the asymmetry is near 1, Vzz's sign and axis say little."]}, "run_times": {"this_property": ["r²SCAN+rVV10 single point with electric field gradients (28 atoms, 54 k-points): 32 s on 16 vCPUs (AMD EPYC)."]}}